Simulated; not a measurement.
{"formula": "LaPO4", "space_group": "P2_1/c", "property": "relaxed structure and formation energy", "method": {"name": "r²SCAN", "program": "dft", "known_error": "On oxides and halides in our tests, it missed measured formation enthalpies by 0.07 eV per atom and volumes by 1% on average. Its competing phases and elements may have used any of our builds. Put on one zero, their energies agreed within 0.13 meV per atom in nine of ten, but about one magnetic run in fifty ended in another state."}, "notes": ["A learned potential took the relaxation's first steps, and DFT finished it. No distortion of lower symmetry was looked for, except any that an order of spins or orbitals brings, so the crystal may be unstable against one.", "The hull is built from a list of measured and predicted phases of these elements, in the same method. Most of those were relaxed by a learned potential and then loosely by DFT, which in a few left the potential's cell as it was.", "A label such as O1 counts that element's sites, in the structure's order.", "The formation energy is relative to double hcp La, black P (measured enthalpies usually start from red P or else from white P, which lies higher) and O₂ molecules.", "The gap in r²SCAN is typically 20 to 30% too narrow, by our tests."], "values": {"formation_energy_eV_per_atom": -3.298, "energy_above_hull_meV_per_atom": 0, "cohesive_energy_eV_per_atom": 6.41, "band_gap_eV": 5.37, "gap_is_direct": false, "least_direct_gap_eV": 5.39, "density_g_per_cm3": 5.03, "volume_Å3_per_atom": 12.86, "magnetic_order": "none", "dimensions_of_bonding": 3, "is_polar": false, "nearest_neighbours_Å": {"P–O": 1.53, "La–O": 2.48}, "neighbours": {"La": "9 O at 2.48 to 2.79 Å [1 more O at 3.20 Å]", "P": "4 O (1 at 1.53, 2 at 1.54 and 1 at 1.55 Å)", "O1": "1 P at 1.55 Å and 3 La (1 at 2.61, 1 at 2.69 and 1 at 2.79 Å)", "O2": "1 P at 1.54 Å and 2 La at 2.49 and 2.55 Å", "O3": "1 P at 1.54 Å and 2 La at 2.51 and 2.61 Å", "O4": "1 P at 1.53 Å and 2 La at 2.48 and 2.55 Å"}, "lowest_mixture_of_other_formulas": [{"formula": "La2P4O13", "space_group": "C2/c", "share_of_atoms": 0.633, "formation_energy_eV_per_atom": -2.899, "structure_is_from": "the Materials Project"}, {"formula": "La3O3(PO4)", "space_group": "C2/m", "share_of_atoms": 0.367, "formation_energy_eV_per_atom": -3.499, "structure_is_from": "the Materials Project"}], "energy_above_that_mixture_meV_per_atom": -179}, "measured": ["Measured at an unlisted temperature: a = 6.503 Å, b = 7.071 Å, c = 8.280 Å and β = 126.59° (Ni et al., American Mineralogist 80, 21, 1995; COD 9001647). The relaxed volume is 0.9% larger. In the measured cell, the relaxed fractional coordinates put every atom within 0.02 Å of its measured place.", "The measured enthalpy of formation is −3.445 eV per atom, at 298 K, by high-temperature drop solution calorimetry, taken here to be of the form with space group P2_1/c (Shelyug et al., Frontiers in Chemistry, 2018). Measured enthalpies take phosphorus as white or red, and white lies well above the black form that is calculated.", "The measured bulk modulus is 125 GPa, by x-ray diffraction under pressure, on a single crystal (Hirsch, thesis, 2018).", "The measured isotropic shear modulus is 58 GPa, on a polycrystal (quoted by Chong et al., RSC Advances, 2024).", "The measured isotropic Young's modulus is 151 GPa, on a polycrystal (quoted by Chong et al., RSC Advances, 2024).", "The measured melting point is 2345 K (quoted by Chong et al., RSC Advances, 2024).", "The measured heat capacity is 16.88 J/(K·mol of atoms), at 298 K (quoted by Chong et al., RSC Advances, 2024).", "The measured mean linear thermal expansion is 10 × 10⁻⁶/K, from 293 to 1,273 K (quoted by Chong et al., RSC Advances, 2024).", "The measured isotropic chemical shift of its P atoms is −4.4 ppm, relative to 85% H₃PO₄ (quoted by Martel et al., Solid State Nuclear Magnetic Resonance, 2020).", "The measured span of the chemical-shift tensor of its P atoms is 36.2 ppm (quoted by Martel et al., Solid State Nuclear Magnetic Resonance, 2020).", "A measured enthalpy of formation is usually for about 298 K, and from the elements in their standard states. It includes zero-point motion and the heat that the compound and its elements take up from 0 K, which a calculated formation energy leaves out.", "Measured: band gap 8.7 eV.", "Measured: density 5.08 g/cm³ (monazite, calculated from cell).", "Measured: formation enthalpy -3.3036 eV/atom (monoclinic, 298 K).", "Measured: formation enthalpy -1912.5 kJ/mol, or -3.3036 eV/atom (monoclinic, 298 K).", "Measured: formation enthalpy -1994 kJ/mol (powder, 298 K, oxide melt solution calorimetry).", "Measured: optical gap 8.0 eV (host exciton creation energy near 10 K).", "Measured: volume 12.66 Å³/atom (diffraction).", "Measured: volume 12.74 Å³/atom (diffraction).", "Measured: volume 12.79 Å³/atom (diffraction)."], "structure": {"cell": {"a": 6.511, "b": 7.097, "c": 8.299, "beta": 126.42}, "sites": [["La", "4e", 0.1818, 0.16, 0.2826], ["P", "4e", 0.3078, 0.6638, 0.1953], ["O", "4e", 0.1173, 0.6693, 0.6195], ["O", "4e", 0.1958, 0.5078, 0.2506], ["O", "4e", 0.3293, 0.6075, 0.0264], ["O", "4e", 0.4186, 0.215, 0.1291]], "relaxed_in": "r²SCAN", "before_relaxation": {"source": "a measured one from the Crystallography Open Database", "space_group": "P2_1/c", "cell": {"a": 6.503, "b": 7.071, "c": 8.28, "beta": 126.59}, "sites": [["La", "4e", 0.1809, 0.1603, 0.2815], ["P", "4e", 0.3074, 0.6639, 0.1953], ["O", "4e", 0.1165, 0.6685, 0.6201], ["O", "4e", 0.1974, 0.5077, 0.2497], ["O", "4e", 0.327, 0.6071, 0.0252], ["O", "4e", 0.4176, 0.2168, 0.1277]]}}, "notes_on_the_results": {"notes": ["Through its 9 O, La shares edges with 6 La and 2 P, and corners with 5 P. Through its 4 O, P shares edges with 2 La, and corners with 5 La.", "Only estimates put some other structures of this formula higher, so one may still be lower. They rest partly on a stored DFT result in the DFT code's r²SCAN, and partly on structures that a learned potential relaxed, and DFT didn't. The nearest are in space groups I4_1/amd, P6_422 and P6_222, and are estimated to lie about 40, 45 and 45 meV per atom higher.", "The relaxed crystal is itself among the listed phases, one from the Materials Project, and the Materials Project or the COD lists a sample in its space group.", "No moments survive from a start with parallel spins.", "The band gap is indirect, from the zone-boundary point k = (0.5, 0, 0) to a point near k = (0.32, 0, −0.37). The least direct gap lies at the zone-boundary point k = (0.5, 0, 0). Here k is in the reciprocal axes of the conventional cell."]}, "run_times": {"relaxation_and_ground_state": ["r²SCAN single point, 2 runs (24 atoms): 20 s (36 k-points, spin-polarised) and 21 s (126 k-points) on 4 vCPUs.", "r²SCAN relaxation (24 atoms, 36 k-points, 5 steps): 17 s on 4 vCPUs (Intel Xeon Platinum 8488C).", "r²SCAN single point with band energies (24 atoms, 36 k-points, bands at 90 k-points): 22 s on 16 vCPUs (Intel Xeon).", "r²SCAN single point with band energies (24 atoms, 36 k-points, bands at 32 k-points): 19 s on 4 vCPUs (Intel Xeon 6975P-C).", "Together these used 11 vCPU-minutes."]}}